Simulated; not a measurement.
{"formula": "BaAm2S4", "space_group": "Pnma", "property": "electric field gradients and quadrupole couplings", "method": {"name": "r²SCAN+rVV10", "program": "dft", "known_error": "In our tests on 74 crystals, none a known magnet or with a U, 83 quadrupole couplings lay typically 10% from the measured ones, but small ones can be far off, and in four salts with nearly degenerate d orbitals Fe's Mössbauer splittings were mostly 1.6 to 3 times too large."}, "notes": ["The gradients are for atoms at rest. Vzz is the tensor's principal value of largest size. A coupling is the size of eQVzz/h, for the isotope's tabulated quadrupole moment Q (Stone, IAEA, INDC(NDS)-0833, 2021). A site's number counts its element's sites in the structure's order.", "Spin–orbit coupling is left out, which can move the gradients at and beside Am. In our tests it moved some heavy elements' by next to nothing, and Bi's in Bi₂Se₃ by over half.", "The gradients are those of the magnetic state, whose order, uneven filling of the orbitals or slight distortion can give a site a gradient or an asymmetry that the structure's symmetry forbids. Where it makes a site's atoms differ, the largest is given. An NQR line leaves out the hyperfine field of that order, which would split it.", "The remaining notes are on the crystal's structure and ground state.", "Nearly all the compounds of Am from which the hull is built are copies of like elements' compounds, so a missing competing phase is likelier than usual.", "A partly filled 5f shell has several states in r²SCAN, and a calculation can end in one that is up to 0.1 eV per atom above the lowest, with another gap and another ranking of the magnetic orders. In our tests against measurement, r²SCAN bound trivalent americium too weakly, by about 0.8 eV for each Am atom, and tetravalent by 0.4. So it can make americium divalent where it really isn't.", "The ground state's moments on americium are the spins alone, without the orbital moments that spin–orbit coupling brings. In trivalent americium, the usual kind, the orbital moment cancels the spin, so americium may really have no moment.", "r²SCAN puts the filled 5f levels of americium too high and the empty ones too low, which can close a gap, and then makes its magnetic order unreliable.", "r²SCAN+rVV10 can give a metal moments that are too large, or that the real one lacks, and can choose the wrong order."], "caution": "Some of these results are doubtful; see the notes after them.", "values": {"sites": {"Ba": {"Vzz_1e21_V_per_m2": -3.21, "asymmetry": 0.16, "isotope": "137Ba", "quadrupole_coupling_size_MHz": 18.3, "highest_NQR_line_MHz": 9.19}, "Am1": {"Vzz_1e21_V_per_m2": null}, "Am2": {"Vzz_1e21_V_per_m2": null}, "S1": {"Vzz_1e21_V_per_m2": -0.78, "asymmetry": 0.17, "Vzz_axis": "at 12° to its shortest bond (to Am)", "isotope": "33S", "quadrupole_coupling_size_MHz": 1.31, "highest_NQR_line_MHz": 0.656}, "S2": {"Vzz_1e21_V_per_m2": 0.72, "asymmetry": 0.49, "Vzz_axis": "at 67° to its shortest bond (to Am)", "isotope": "33S", "quadrupole_coupling_size_MHz": 1.21, "highest_NQR_line_MHz": 0.629}, "S3": {"Vzz_1e21_V_per_m2": 1.25, "asymmetry": 0.01, "Vzz_axis": "towards a neighbouring Am", "isotope": "33S", "quadrupole_coupling_size_MHz": 2.1, "highest_NQR_line_MHz": 1.05}, "S4": {"Vzz_1e21_V_per_m2": 1.67, "asymmetry": 0.97, "Vzz_axis": "along a", "isotope": "33S", "quadrupole_coupling_size_MHz": 2.81, "highest_NQR_line_MHz": 1.61}}}, "structure": {"cell": {"a": 12.04, "b": 4.145, "c": 14.733}, "sites": [["Ba", "4c", 0.2485, 0.25, 0.1584], ["Am", "4c", 0.079, 0.25, 0.3924], ["Am", "4c", 0.0755, 0.25, 0.8958], ["S", "4c", 0.0748, 0.25, 0.5795], ["S", "4c", 0.2858, 0.25, 0.824], ["S", "4c", 0.3693, 0.25, 0.5189], ["S", "4c", 0.4869, 0.25, 0.2822]], "relaxed_in": "r²SCAN+rVV10", "starting_structure": "a guess, made by putting other elements into another crystal's structure, with its cell estimated from like compounds, by learned potentials and a fit to DFT's volumes"}, "ground_state": {"method": "r²SCAN+rVV10", "program": "dft", "energy_above_hull_meV_per_atom": 1, "magnetic_order": "ferromagnetic"}, "notes_on_the_results": {"notes": ["In 10²¹ V/m², Vzz comes out as +21.1 (asymmetry 0.13) at Am1 and −7.68 (asymmetry 0.83) at Am2. That isn't given as a value, since the f shell may be partly filled, and this calculation can't be relied on for which of its orbitals are filled.", "By Löwdin's projections, S1's p orbital along the axis of Vzz holds 1.54 electrons, and the two across it 1.54 each on average; S3's p orbital along the axis of Vzz holds 1.52 electrons, and the two across it 1.55 each on average; S4's p orbital along the axis of Vzz holds 1.52 electrons, and the two across it 1.54 each on average. These counts move charge from anions to cations, so they compare only between sites with like neighbours, and to about 0.03 electron. In our tests an imbalance of under 0.2 electron followed the gradient poorly.", "At Ba, a coarser mesh of k-points may change the gradient by up to a quarter, or by 0.04 × 10²¹ V/m² where it is small.", "Where the asymmetry is near 1, Vzz's sign and axis say little.", "The remaining notes are on the crystal's structure and ground state.", "Spin–orbit coupling takes the ground state's density of states at the Fermi level from 0.51 to 0.62 per eV per atom."]}, "run_times": {"this_property": ["r²SCAN+rVV10 single point with electric field gradients, 2 runs (28 atoms, spin-polarised): 4.6 min (84 k-points) and 4.7 min (162 k-points) on 16 vCPUs (Intel Xeon).", "r²SCAN+rVV10 single point (28 atoms, 132 k-points, spin-polarised): 3.9 min on 16 vCPUs (Intel Xeon).", "Together these used 3.5 vCPU-hours."]}}